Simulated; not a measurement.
{"formula": "CaAcAgTe3", "space_group": "P2_1/m", "property": "point defect", "of": {"defect": "Mg on Ac's site"}, "method": {"name": "r²SCAN+rVV10 supercell at one k-point, searched from several starting structures in PBEsol, corrected for its size, and set against HSE06's band edges", "program": "VASP 6.6.1, with our DFT code for the band edges and the permittivity, and pydefect 0.10.1 for the correction", "known_error": "Twenty-four acceptors' levels were 0.26 eV from measured ones on average, and mostly too deep; formation energies were 0.5 eV off for Schottky and Frenkel pairs, nearly all in halides, and a like calculation of neutral oxygen vacancies was 0.8 eV off."}, "notes": ["Charges from +1 to −1 were calculated, in a supercell of 48 atoms whose images lie 11.8 Å apart. There, at one mean-value k-point, away from Γ, VASP relaxed eight defect structures with PBEsol, and then, with r²SCAN+rVV10, the best at each charge that the defect held. A relaxation stops, often at its first step in the second functional, once it is predicted to gain under 4 meV more in the first or 8 meV in the second, and that gain is counted. One that runs out of steps may have up to 50 meV left. The size correction (after Kumagai and Oba) uses a static permittivity of 12.0 to 15.8 by axis.", "Only the nearest neighbours are listed, so longer bonds may be left out.", "The remaining notes are on the crystal's structure and ground state.", "r²SCAN+rVV10 puts Cu's and Ag's filled d levels too high, so such a compound's gap is typically 0.6 to 1.1 eV too narrow, and can close.", "With spin–orbit coupling a gap in r²SCAN+rVV10 is usually too narrow, so it needn't be nearer the real one than the gap without."], "values": {"host_band_gap_eV": 1.48, "stable_charges": [0, -1], "transition_levels": [{"charges": "0/-1", "above_valence_band_eV": 0.04, "below_conduction_band_eV": 1.44, "kind": "shallow acceptor"}], "formation_energy_with_fermi_level_at_valence_band_top_eV": {"0": 1.68, "-1": 1.72}, "formation_energy_with_fermi_level_in_mid_gap_eV": 0.98, "growth_for_these_energies": {"favours_the_defect": "most", "chemical_potentials_from_elements_at_0_K_eV": {"Mg": -1.81, "Ac": -4.57}, "in_equilibrium_with": ["the phases into which the crystal would decompose, in its place", "elemental Ag", "solid AcTe₂ (structure by analogy)", "solid Ag₂Te from the Materials Project", "solid MgTe from the Materials Project"]}}, "structure": {"cell": {"a": 9.079, "b": 4.47, "c": 9.881, "beta": 103.24}, "sites": [["Ag", "2e", 0.0786, 0.25, 0.0779], ["Ca", "2e", 0.6677, 0.25, 0.6609], ["Ac", "2e", 0.1873, 0.25, 0.7414], ["Te", "2e", 0.093, 0.25, 0.3696], ["Te", "2e", 0.5739, 0.25, 0.3353], ["Te", "2e", 0.7505, 0.25, 0.9899]], "relaxed_in": "r²SCAN+rVV10", "starting_structure": "a calculated one from the Alexandria database"}, "ground_state": {"method": "r²SCAN+rVV10", "program": "our DFT code", "energy_above_hull_meV_per_atom": 21, "magnetic_order": "none"}, "notes_on_the_results": {"notes": ["Aligned by the mean electrostatic potential, HSE06's valence-band top lies 0.26 eV below r²SCAN+rVV10's, and its conduction-band bottom 0.08 eV above r²SCAN+rVV10's, whose gap is 1.13 eV with the supercell's settings. These values leave out spin–orbit coupling, which narrows the ground state's gap by 0.21 eV. Unless it is said below, a deep level stays put while those edges move, so its depth changes by that edge's shift.", "The level (0/−1) is shallow: no deeper state of its hole was found by a search that began in PBEsol, and a hydrogen-like model with a calculated band mass of 0.54 free-electron masses binds it by roughly 0.037 eV.", "At a charge of −1, it has 5 Te at 2.85 to 3.26 Å, where Ac had 7 Te at 3.32 to 3.58 Å and 3 Ag at 3.68 to 4.00 Å (of which 3 Ag are now 4.48 to 4.58 Å away and 2 Te are now 4.17 Å away), and lies 0.9 Å off the site.", "These energies put the crystal 21 meV per atom above its competing phases of other formulas, which is within the functional's error, so it is taken as level with them, which narrows the chemical potentials' range or fixes them."]}, "run_times": {"this_property": ["Our DFT code, r²SCAN single point, 2 runs (12 atoms): 26 s (30 k-points) and 66 s (100 k-points) on 4 vCPUs (Intel Xeon).", "Our DFT code, r²SCAN single point with band energies (12 atoms, 30 k-points, bands at 68 k-points): 12 s on 16 vCPUs (AMD EPYC).", "Our DFT code, r²SCAN single point with band energies, 3 runs (12 atoms): from 30 s (30 k-points, bands at 20 k-points) to 34 s (48 k-points, bands at 4 k-points) on 4 vCPUs (Intel Xeon), summing to 98 s.", "Our DFT code, HSE06 single point with band energies (12 atoms, 30 k-points, bands at 3 k-points): 2.8 min on 32 vCPUs (Intel Xeon).", "Our DFT code, r²SCAN DFPT Γ-point phonons, permittivity and Born charges with their ground state (12 atoms, 72 k-points, 192-point k-mesh for the field's response in a reduced basis): 14 min on 16 vCPUs (AMD EPYC).", "pydefect, finite-size charge corrections, 7 runs: 2 to 4 s each on 4 vCPUs (Intel Xeon), summing to 17 s.", "Its runs, timed or not, include those on the perfect crystal, and any on an element, but not those behind its hull of competing phases."]}}